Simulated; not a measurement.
{"subject": "A step of wet etching: the Zr–O bond of Zr(OH)₃–OZr(OH)₃, attacked in water by HF, with 2 further water molecules", "context": "The cluster is a free molecule that stands for one site of ZrO₂, with no lattice to hold it. A metal starts with at most four neighbours here, fewer than it has in many solids, and so may react far more easily than its film. Its levels include its uptake of water, which is taken to be fast, so they aren't like for like with a nonmetal's. It can take up only the case's own few waters, which it shares with any second metal, so it may still have too few. The etchant is met in dilute HF. Clusters and etchants are crossed systematically, so this needn't be a workable etch, and one step's rate isn't a film's etch rate.", "cluster_smiles": "[OH][Zr]([OH])([OH])[O:2][Zr:1]([OH])([OH])[OH]", "etchant_smiles": "[FH:3]", "numbered_atoms": "1 is the centre, 2 leaves it, and 3 or an atom like it attacks. Protons on N, O, S and halogens are free to move, so the names are of the starting forms.", "total_charge": 0, "method": {"search": "A learned potential (OrbMol-v2), with a correction for the solvent that we fitted to DFT, searched at random for the complexes, intermediates and saddles, with protons passing directly or by way of the other molecules. It kept only paths on which the named etchant breaks the named bond, though a water may bind the centre too, and which leave the cluster's other bonds whole. So an attack by another of the molecules, on another bond or on a capping group may be faster. It also left out structures with a further bridge to a metal, which can be much lower. Most of that search ran on a quicker network that we taught to copy the potential, which then refined the lowest. A second search tried more of the waters on each metal, and other ways of sharing them and their protons, at the minima and saddles of the likelier paths, and a third did so again at those that then seemed to decide the barrier. DFT converged those that seemed clearly lower, and ωB97M-V chose among them. B3LYP-D4 binds each of a metal's ligands about 10 kJ/mol more weakly than ωB97M-V. That, and its liking for H₃O⁺, were then allowed for in choosing those forms, the paths and the side wells. All structures are closed shells, so no path by way of radicals, or of the solid's own electrons and holes, was searched.", "structures_and_vibrations": "B3LYP-D4 in PySCF, in a C-PCM continuum of water with SMD's radii (but at least 2 Å for metals), then converged the lowest candidates, followed each saddle downhill to both its ends by relaxations in short steps, and gave the vibrations, by differences of its forces. Its basis is def2-SVP on H to F, and def2-TZVP on heavier atoms without the main groups' f functions, with diffuse functions on N, chalcogens and halogens. Every structure, vibration and energy here is from DFT or beyond. ", "energies": "Final energies are single points by PySCF, in the def2-TZVPD basis with density fitting, in SMD's continuum of water at 25 °C, with SMD18's radii for Br and I and at least 2 Å for each metal. Elements past Kr have def2's scalar-relativistic core potentials, and there is no other relativity, no spin–orbit coupling and no counterpoise correction. The second continuum is C-PCM, with 1.2 times the van der Waals radii (1.32 Å for H, and at least 2.4 Å for metals) and no surface tensions. The values in a vacuum are on the same structures. There most ions with two or more negative charges don't bind their last electrons, which only the basis holds in. CCSD(T) is a composite estimate of its basis limit in a vacuum, with ωB97M-V's solvation energy added: Hartree–Fock in quadruple zeta, MP2's correlation extrapolated from triple and quadruple zeta (both by PySCF), and Psi4's DLPNO-CCSD(T) less its local MP2 in triple zeta, with its normal cut-offs, but for a tight one on pairs and looser ones on triples. The bases are jun-cc-pV(n+d)Z for H, B to F and Al to Cl, cc-pwCVnZ for the d block, and aug-cc-pwCVnZ less its highest diffuse shell for the heavier p block, with core potentials from Cu on. The d block's outer cores and the heavier p block's d shells are correlated, and other cores are frozen. On 14 small reactions of ours, the local approximation was 0.014 eV (0.6% of their mean size) from canonical CCSD(T) on average, and at most 0.04 eV (3%), and bound every complex a little too weakly.", "charges_and_bond_orders": "Charges, Wiberg's bond orders (both in intrinsic atomic orbitals) and frontier levels are ωB97M-V's in SMD. Atoms are numbered by their lines in that point's own structure, and angles are in degrees.", "free_energies": "A free energy adds to each method's energy the zero-point and thermal terms of a rigid rotor and harmonic oscillator, with Grimme's free-rotor entropy for soft modes, at 1 mol/L. Each state is the lowest arrangement that was found for it, with no symmetry number or entropy of conformers, so values are for one bond. Changes of conformer and of hydrogen bonds, the moves of protons away from an intermediate's centre or within the reactants' and products' complexes, and a metal's uptake of water are all taken to be fast.", "barriers_and_rates": "The barrier is the largest rise in free energy along the path, from the separate reactants, their complex, or any intermediate that is reached before that rise's top. B3LYP-D4, with estimated thermal terms, judges which minima off the path are so reached. But where such a minimum seemed deep enough to raise the barrier, and its way in lay within about 30 kJ/mol of that top, ωB97M-V at 25 °C settles it for all methods. Every method's barrier is along the path that is lowest by ωB97M-V, which needn't be its own lowest. Rates are Eyring's, with no tunnelling or recrossing. The continuum is that of pure water at 25 °C at every temperature, which is a rough stand-in for a hot or concentrated bath, and its own entropy is counted in the energy. Bringing molecules together costs a gas's entropy here, so a barrier from the separate reactants probably grows too fast with temperature, by roughly 15 kJ/mol in 100 K, and these rates give no reliable activation energy."}, "known_errors": "These calculations missed their check against measurements, in every method. On 31 measured rates of molecules in water, ωB97M-V's barriers are 13 kJ/mol (17%) off on average, which is over a hundredfold in rate. It orders 49 of 53 clearly different pairs of molecules' rates rightly, but its differences are about as far off as the measured ones are large. Against 19 etch rates of Si, Ge and their compounds, each taken as one site's barrier, it's 27 kJ/mol (30%) off, and orders only 16 of 21 clear pairs rightly, so it doesn't predict selectivities. Its 22 activation energies are 30 kJ/mol (51%) too low on average. No molecule tested an oxidation, fluoride's attack on Si, or any bond of Si or Ge but Si–O, and nothing tested HfO₂, ZrO₂, a low-k film or any III–V compound but AlN. For metals, ωB97M-V's barriers are 15 kJ/mol (29%) too low on average for eight exchanges on dissolved Al and Ga. Against nine etch rates of metals' oxides they are 44 (54%) too low, and order only 8 of 14 clear pairs rightly. In our own tests, three new searches in place of the one, with an earlier and less thorough way of following them up, moved 102 barriers by 4 kJ/mol (6%) on average, 13 of them by over 10, and by at most 26. Converging and vibrating the structures again in a triple-zeta basis on every atom moved 21 smaller cases' barriers by 1.2 kJ/mol (1.4%) on average, and by at most 4. The forces leave out the grid's response. Adding it, on a finer grid, moved 34 structures' free energies by 0.3 kJ/mol on average (0.4% of a typical barrier), and by at most 3.", "separate_reactants": {"about": "The zero of every level is the cluster alone at 1 mol/L, and the etchant together with its waters at 1 mol/L, each in the continuum. Its metal has taken up no more water there, so the other levels include any that it then binds.", "cluster": {"centre": "Zr6", "centre's_charge": 1.84, "centre's_neighbours": [{"atoms": "Zr6–O5", "group": "O(Zr), which leaves", "length_ang": 1.965, "bond_order": 0.93, "charge": -0.84, "hydrogen_bonds_accepted": 0}, {"atoms": "Zr6–O7", "group": "OH", "length_ang": 2.01, "bond_order": 0.8, "charge": -0.86, "hydrogen_bonds_accepted": 1, "angle_from_the_leaving_atom": 103}, {"atoms": "Zr6–O8", "group": "OH", "length_ang": 1.994, "bond_order": 0.86, "charge": -0.87, "hydrogen_bonds_accepted": 0, "angle_from_the_leaving_atom": 111}, {"atoms": "Zr6–O9", "group": "OH", "length_ang": 1.986, "bond_order": 0.89, "charge": -0.86, "hydrogen_bonds_accepted": 0, "angle_from_the_leaving_atom": 114}], "highest_filled_eV": -10.892, "lowest_empty_eV": 0.507}, "etchant_with_its_waters": {"molecules": "HF + 2 H₂O", "highest_filled_eV": -11.916}}, "mechanism": "binding first: the metal takes a new group, beside its waters or in place of one, and the bond breaks afterwards", "lowest_path_found": [{"point": "the reactants' complex", "molecules": "Zr₂H₁₁O₉⁺ + F⁻", "free_energy_at_25_C_kJ_per_mol": {"ωB97M-V": -43.2, "PBE0-D3(BJ)": -37.2, "r²SCAN-D4": -48.9, "LC-ωPBE-D3(BJ)": -44.0, "ωB97M-V in C-PCM": -62.9}, "energy_without_thermal_terms_by_ωB97M-V_kJ_per_mol": -111.6, "centre": "Zr6", "centre's_charge": 1.78, "centre's_neighbours": [{"atoms": "Zr6–O5", "group": "O(Zr), which leaves", "length_ang": 1.986, "bond_order": 0.84, "charge": -0.83, "hydrogen_bonds_accepted": 0}, {"atoms": "Zr6–O7", "group": "OH", "length_ang": 2.0, "bond_order": 0.86, "charge": -0.87, "hydrogen_bonds_accepted": 0, "angle_from_the_leaving_atom": 123}, {"atoms": "Zr6–O8", "group": "OH", "length_ang": 2.083, "bond_order": 0.64, "charge": -0.85, "hydrogen_bonds_accepted": 1, "angle_from_the_leaving_atom": 88}, {"atoms": "Zr6–O9", "group": "OH₂", "length_ang": 2.285, "bond_order": 0.33, "charge": -0.74, "hydrogen_bonds_accepted": 0, "angle_from_the_leaving_atom": 81}, {"atoms": "Zr6–O11", "group": "OH", "length_ang": 2.002, "bond_order": 0.85, "charge": -0.88, "hydrogen_bonds_accepted": 0, "angle_from_the_leaving_atom": 126}]}, {"point": "saddle 1", "what": "Between the two ends of its descents, Zr6–F10 forms.", "unstable_mode_per_cm": "99i", "that_mode_mostly_changes": ["Zr6–F10"], "free_energy_at_25_C_kJ_per_mol": {"ωB97M-V": -29.1, "PBE0-D3(BJ)": -16.2, "r²SCAN-D4": -32.3, "LC-ωPBE-D3(BJ)": -25.5, "ωB97M-V in C-PCM": -47.7}, "energy_without_thermal_terms_by_ωB97M-V_kJ_per_mol": -96.9, "centre": "Zr6", "centre's_charge": 1.82, "centre's_neighbours": [{"atoms": "Zr6–O5", "group": "O(Zr), which leaves", "length_ang": 1.958, "bond_order": 0.93, "charge": -0.82, "hydrogen_bonds_accepted": 0}, {"atoms": "Zr6–O7", "group": "OH", "length_ang": 2.031, "bond_order": 0.73, "charge": -0.85, "hydrogen_bonds_accepted": 1, "angle_from_the_leaving_atom": 102}, {"atoms": "Zr6–O9", "group": "OH", "length_ang": 1.99, "bond_order": 0.88, "charge": -0.9, "hydrogen_bonds_accepted": 0, "angle_from_the_leaving_atom": 113}, {"atoms": "Zr6–F10", "group": "F", "length_ang": 3.157, "bond_order": 0.05, "charge": -0.72, "hydrogen_bonds_accepted": 2, "angle_from_the_leaving_atom": 78}, {"atoms": "Zr6–O11", "group": "OH", "length_ang": 1.991, "bond_order": 0.89, "charge": -0.86, "hydrogen_bonds_accepted": 0, "angle_from_the_leaving_atom": 110}]}, {"point": "intermediate 1", "what": "an intermediate with the bond whole, and a new group other than water on the metal", "molecules": "Zr₂H₁₁O₉F", "free_energy_at_25_C_kJ_per_mol": {"ωB97M-V": -101.3, "PBE0-D3(BJ)": -78.4, "r²SCAN-D4": -98.5, "LC-ωPBE-D3(BJ)": -94.1, "ωB97M-V in C-PCM": -132.5}, "energy_without_thermal_terms_by_ωB97M-V_kJ_per_mol": -173.7, "centre": "Zr6", "centre's_charge": 1.74, "centre's_neighbours": [{"atoms": "Zr6–O5", "group": "O(Zr), which leaves", "length_ang": 1.981, "bond_order": 0.9, "charge": -0.83, "hydrogen_bonds_accepted": 0}, {"atoms": "Zr6–O7", "group": "OH₂", "length_ang": 2.374, "bond_order": 0.25, "charge": -0.71, "hydrogen_bonds_accepted": 0, "angle_from_the_leaving_atom": 168}, {"atoms": "Zr6–O8", "group": "OH₂", "length_ang": 2.355, "bond_order": 0.28, "charge": -0.74, "hydrogen_bonds_accepted": 0, "angle_from_the_leaving_atom": 89}, {"atoms": "Zr6–O9", "group": "OH", "length_ang": 2.068, "bond_order": 0.67, "charge": -0.86, "hydrogen_bonds_accepted": 1, "angle_from_the_leaving_atom": 94}, {"atoms": "Zr6–F10", "group": "F", "length_ang": 2.015, "bond_order": 0.62, "charge": -0.61, "hydrogen_bonds_accepted": 0, "angle_from_the_leaving_atom": 103}, {"atoms": "Zr6–O11", "group": "OH", "length_ang": 2.006, "bond_order": 0.85, "charge": -0.87, "hydrogen_bonds_accepted": 0, "angle_from_the_leaving_atom": 100}]}, {"point": "saddle 2", "what": "Between the two ends of its descents, H22 moves from O8 to O5.", "unstable_mode_per_cm": "1225i", "that_mode_mostly_changes": ["O8–H22", "O5–H22"], "free_energy_at_25_C_kJ_per_mol": {"ωB97M-V": -45.3, "PBE0-D3(BJ)": -29.3, "r²SCAN-D4": -49.2, "LC-ωPBE-D3(BJ)": -44.1, "ωB97M-V in C-PCM": -75.8}, "energy_without_thermal_terms_by_ωB97M-V_kJ_per_mol": -110.0, "centre": "Zr6", "centre's_charge": 1.79, "centre's_neighbours": [{"atoms": "Zr6–O5", "group": "OH(Zr), which leaves", "length_ang": 2.178, "bond_order": 0.47, "charge": -0.86, "hydrogen_bonds_accepted": 0}, {"atoms": "Zr6–O7", "group": "OH", "length_ang": 2.044, "bond_order": 0.72, "charge": -0.84, "hydrogen_bonds_accepted": 1, "angle_from_the_leaving_atom": 93}, {"atoms": "Zr6–O8", "group": "OH", "length_ang": 2.255, "bond_order": 0.38, "charge": -0.86, "hydrogen_bonds_accepted": 1, "angle_from_the_leaving_atom": 64}, {"atoms": "Zr6–O9", "group": "OH₂", "length_ang": 2.309, "bond_order": 0.31, "charge": -0.73, "hydrogen_bonds_accepted": 0, "angle_from_the_leaving_atom": 82}, {"atoms": "Zr6–F10", "group": "F", "length_ang": 1.986, "bond_order": 0.7, "charge": -0.57, "hydrogen_bonds_accepted": 0, "angle_from_the_leaving_atom": 95}, {"atoms": "Zr6–O11", "group": "OH", "length_ang": 1.978, "bond_order": 0.93, "charge": -0.83, "hydrogen_bonds_accepted": 0, "angle_from_the_leaving_atom": 154}], "other_changing_bonds": [{"atoms": "O5–H22", "length_ang": 1.183, "bond_order": 0.43}, {"atoms": "O8–H22", "length_ang": 1.259, "bond_order": 0.37}]}, {"point": "intermediate 2", "what": "an intermediate with the bond whole, and a new group other than water on the metal", "molecules": "Zr₂H₁₁O₉F", "free_energy_at_25_C_kJ_per_mol": {"ωB97M-V": -105.7, "PBE0-D3(BJ)": -81.1, "r²SCAN-D4": -100.0, "LC-ωPBE-D3(BJ)": -101.8, "ωB97M-V in C-PCM": -142.5}, "energy_without_thermal_terms_by_ωB97M-V_kJ_per_mol": -176.0, "centre": "Zr6", "centre's_charge": 1.77, "centre's_neighbours": [{"atoms": "Zr6–O5", "group": "OH(Zr), which leaves", "length_ang": 2.158, "bond_order": 0.48, "charge": -0.83, "hydrogen_bonds_accepted": 0}, {"atoms": "Zr6–O7", "group": "OH", "length_ang": 1.987, "bond_order": 0.9, "charge": -0.84, "hydrogen_bonds_accepted": 0, "angle_from_the_leaving_atom": 96}, {"atoms": "Zr6–O8", "group": "OH", "length_ang": 1.988, "bond_order": 0.9, "charge": -0.84, "hydrogen_bonds_accepted": 0, "angle_from_the_leaving_atom": 96}, {"atoms": "Zr6–O9", "group": "OH₂", "length_ang": 2.296, "bond_order": 0.32, "charge": -0.74, "hydrogen_bonds_accepted": 0, "angle_from_the_leaving_atom": 81}, {"atoms": "Zr6–F10", "group": "F", "length_ang": 2.006, "bond_order": 0.65, "charge": -0.6, "hydrogen_bonds_accepted": 0, "angle_from_the_leaving_atom": 157}, {"atoms": "Zr6–O11", "group": "OH₂", "length_ang": 2.287, "bond_order": 0.33, "charge": -0.73, "hydrogen_bonds_accepted": 0, "angle_from_the_leaving_atom": 81}]}, {"point": "saddle 3", "what": "Between the two ends of its descents, Zr6–O5 breaks.", "unstable_mode_per_cm": "74i", "that_mode_mostly_changes": ["O5–Zr6"], "free_energy_at_25_C_kJ_per_mol": {"ωB97M-V": -54.0, "PBE0-D3(BJ)": -37.5, "r²SCAN-D4": -54.3, "LC-ωPBE-D3(BJ)": -52.1, "ωB97M-V in C-PCM": -68.8}, "energy_without_thermal_terms_by_ωB97M-V_kJ_per_mol": -125.2, "centre": "Zr6", "centre's_charge": 1.83, "centre's_neighbours": [{"atoms": "Zr6–O5", "group": "OH(Zr), which leaves", "length_ang": 3.322, "bond_order": 0.04, "charge": -0.86, "hydrogen_bonds_accepted": 0}, {"atoms": "Zr6–O7", "group": "OH", "length_ang": 2.062, "bond_order": 0.67, "charge": -0.85, "hydrogen_bonds_accepted": 1, "angle_from_the_leaving_atom": 70}, {"atoms": "Zr6–O8", "group": "OH₂", "length_ang": 2.269, "bond_order": 0.34, "charge": -0.73, "hydrogen_bonds_accepted": 0, "angle_from_the_leaving_atom": 91}, {"atoms": "Zr6–O9", "group": "OH", "length_ang": 1.995, "bond_order": 0.86, "charge": -0.86, "hydrogen_bonds_accepted": 0, "angle_from_the_leaving_atom": 68}, {"atoms": "Zr6–F10", "group": "F", "length_ang": 1.996, "bond_order": 0.67, "charge": -0.59, "hydrogen_bonds_accepted": 0, "angle_from_the_leaving_atom": 78}, {"atoms": "Zr6–O11", "group": "OH", "length_ang": 1.979, "bond_order": 0.93, "charge": -0.83, "hydrogen_bonds_accepted": 0, "angle_from_the_leaving_atom": 174}]}, {"point": "the products' complex", "molecules": "ZrH₆O₅ + ZrH₅O₄F", "free_energy_at_25_C_kJ_per_mol": {"ωB97M-V": -54.7, "PBE0-D3(BJ)": -43.1, "r²SCAN-D4": -55.8, "LC-ωPBE-D3(BJ)": -53.5, "ωB97M-V in C-PCM": -76.6}, "energy_without_thermal_terms_by_ωB97M-V_kJ_per_mol": -126.4, "centre": "Zr6", "centre's_charge": 1.84, "centre's_neighbours": [{"atoms": "Zr6–O5", "group": "OH(Zr), which leaves", "length_ang": 3.941, "bond_order": 0, "charge": -0.86, "hydrogen_bonds_accepted": 1}, {"atoms": "Zr6–O7", "group": "OH", "length_ang": 2.05, "bond_order": 0.69, "charge": -0.86, "hydrogen_bonds_accepted": 1}, {"atoms": "Zr6–O8", "group": "OH₂", "length_ang": 2.267, "bond_order": 0.34, "charge": -0.74, "hydrogen_bonds_accepted": 0}, {"atoms": "Zr6–O9", "group": "OH", "length_ang": 1.973, "bond_order": 0.93, "charge": -0.87, "hydrogen_bonds_accepted": 0}, {"atoms": "Zr6–F10", "group": "F", "length_ang": 2.003, "bond_order": 0.66, "charge": -0.6, "hydrogen_bonds_accepted": 0}, {"atoms": "Zr6–O11", "group": "OH", "length_ang": 1.998, "bond_order": 0.87, "charge": -0.86, "hydrogen_bonds_accepted": 0}]}], "barrier": {"at_25_C_kJ_per_mol": {"ωB97M-V": 56.1, "PBE0-D3(BJ)": 49.0, "r²SCAN-D4": 49.4, "LC-ωPBE-D3(BJ)": 50.0, "ωB97M-V in C-PCM": 73.6}, "range_over_the_methods_kJ_per_mol": 24.6, "that_range_as_percent_of_ωB97M-V's_barrier": 44, "by_ωB97M-V_it_runs": "from intermediate 1 to saddle 2", "its_parts_by_ωB97M-V_kJ_per_mol": {"energy_in_a_vacuum": 56.2, "the_continuum": 7.5, "zero_point_energy": -12.1, "thermal_enthalpy": -3.4, "minus_T_times_entropy": 7.9}, "the_same_rise_by_the_structures'_B3LYP-D4_kJ_per_mol": 61.6}, "rates": [{"celsius": 25, "barrier_by_ωB97M-V_kJ_per_mol": 56.1, "log10_of_the_rate_per_second_with_1_mol_per_L_of_etchant": {"ωB97M-V": 3.0, "PBE0-D3(BJ)": 4.2, "r²SCAN-D4": 4.1, "LC-ωPBE-D3(BJ)": 4.0, "ωB97M-V in C-PCM": -0.1}}, {"celsius": 80, "barrier_by_ωB97M-V_kJ_per_mol": 57.4, "log10_of_the_rate_per_second_with_1_mol_per_L_of_etchant": {"ωB97M-V": 4.4, "PBE0-D3(BJ)": 5.4, "r²SCAN-D4": 5.4, "LC-ωPBE-D3(BJ)": 5.3, "ωB97M-V in C-PCM": 1.8}}], "another_path": {"mechanism": "binding first: the metal takes a new group, beside its waters or in place of one, and the bond breaks afterwards", "points": ["the reactants' complex", {"point": "saddle 4", "what": "Between the two ends of its descents, Zr6–F10 forms and H19 moves from F10 to O12.", "unstable_mode_per_cm": "94i", "that_mode_mostly_changes": ["Zr6–F10"], "free_energy_at_25_C_kJ_per_mol": {"ωB97M-V": -24.2, "PBE0-D3(BJ)": -10.5, "r²SCAN-D4": -25.2, "LC-ωPBE-D3(BJ)": -22.4, "ωB97M-V in C-PCM": -46.5}, "energy_without_thermal_terms_by_ωB97M-V_kJ_per_mol": -86.0, "centre": "Zr6", "centre's_charge": 1.79, "centre's_neighbours": [{"atoms": "Zr6–O5", "group": "OH(Zr), which leaves", "length_ang": 2.132, "bond_order": 0.52, "charge": -0.82, "hydrogen_bonds_accepted": 0}, {"atoms": "Zr6–O7", "group": "OH", "length_ang": 1.986, "bond_order": 0.9, "charge": -0.84, "hydrogen_bonds_accepted": 0, "angle_from_the_leaving_atom": 89}, {"atoms": "Zr6–O8", "group": "OH₂", "length_ang": 2.274, "bond_order": 0.34, "charge": -0.73, "hydrogen_bonds_accepted": 0, "angle_from_the_leaving_atom": 79}, {"atoms": "Zr6–O9", "group": "OH", "length_ang": 1.998, "bond_order": 0.85, "charge": -0.88, "hydrogen_bonds_accepted": 0, "angle_from_the_leaving_atom": 128}, {"atoms": "Zr6–F10", "group": "FH", "length_ang": 3.25, "bond_order": 0.04, "charge": -0.61, "hydrogen_bonds_accepted": 1, "angle_from_the_leaving_atom": 73}, {"atoms": "Zr6–O11", "group": "OH", "length_ang": 1.989, "bond_order": 0.9, "charge": -0.85, "hydrogen_bonds_accepted": 0, "angle_from_the_leaving_atom": 118}], "other_changing_bonds": [{"atoms": "F10–H19", "length_ang": 1.07, "bond_order": 0.47}, {"atoms": "O12–H19", "length_ang": 1.294, "bond_order": 0.34}]}, "intermediate 2", "saddle 3", "the products' complex"], "barrier_at_25_C_kJ_per_mol": {"ωB97M-V": 51.8, "PBE0-D3(BJ)": 43.6, "r²SCAN-D4": 45.7, "LC-ωPBE-D3(BJ)": 49.7, "ωB97M-V in C-PCM": 73.6}}, "net_reaction": {"about": "That bond's reaction with the neutral reagent, between separate molecules in the continuum with no explicit water, each at 1 mol/L but for water, which is pure. Against eight measured equilibria, ωB97M-V's net reactions are 28 kJ/mol (109%) too favourable for the four in which HF replaces a borate's OH, and 6 (47%) off on average for the rest. Against the NBS tables (Wagman et al., J. Phys. Chem. Ref. Data 11, Suppl. 2, 1982), ωB97M-V in SMD hydrates a lone HF 14 kJ/mol (43%) too weakly, and a water 4 kJ/mol (16%) too strongly, which by itself makes the side with HF too high.", "smiles": "F + [OH][Zr]([OH])([OH])[O][Zr]([OH])([OH])[OH] >> [OH][Zr]([OH])([OH])[F] + [OH][Zr]([OH])([OH])[OH]", "free_energy_at_25_C_kJ_per_mol": {"ωB97M-V": -51.7, "PBE0-D3(BJ)": -47.3, "r²SCAN-D4": -50.2, "LC-ωPBE-D3(BJ)": -54.2, "CCSD(T)": -39.8, "ωB97M-V in C-PCM": -50.4}, "energy_without_thermal_terms_by_ωB97M-V_kJ_per_mol": -27.8}, "other_saddles_or_held_points": {"about": "These are the structures' own B3LYP-D4 energies, with no thermal terms, above the reactants' complex. None is on the paths above.", "list": [{"between": ["the products' complex", "an intermediate with the bond whole, and a new group other than water on the metal"], "is_a_saddle": true, "energy_kJ_per_mol": 11.8, "changing_bonds_ang": ["O–Zr 3.06"]}, {"between": ["intermediate 2", "an intermediate with the bond whole, and a new group other than water on the metal"], "is_a_saddle": true, "energy_kJ_per_mol": 20.6, "changing_bonds_ang": ["O–H 1.17", "O–H 1.26"]}]}, "starts_in_the_search": 10138, "series": ["M(OH)₃–OM(OH)₃, in which what changes is the element M", "Zr(OH)₃–OZr(OH)₃ with each etchant"], "structures_ang": {"the separate cluster": ["O -2.193 0.197 0.410", "Zr -0.830 1.626 0.613", "O -0.705 2.315 2.484", "O -1.152 3.175 -0.607", "O 0.803 0.642 0.095", "Zr 1.154 -1.198 -0.498", "O -0.678 -2.026 -0.481", "O 2.355 -2.143 0.782", "O 2.017 -1.304 -2.283", "H -1.859 -0.671 0.086", "H -0.730 1.782 3.292", "H -1.416 3.128 -1.537", "H -1.011 -2.685 -1.108", "H 2.250 -2.194 1.743", "H 1.997 -0.644 -2.992"], "the reactants' complex": ["O -0.864 1.645 -3.190", "Zr -0.695 1.225 -1.252", "O -2.577 0.092 -1.140", "O -1.405 2.700 -0.111", "O 0.162 -0.407 -0.600", "Zr 1.272 -1.048 0.917", "O 2.534 -2.592 0.769", "O 2.597 0.501 0.488", "O -0.472 -2.512 1.110", "F -2.738 -1.793 0.372", "O 1.011 -0.563 2.842", "O 1.368 2.080 -1.082", "H -0.560 1.085 -3.919", "H -2.672 -0.727 -0.480", "H -1.377 2.728 0.857", "H 2.717 -3.095 -0.038", "H -3.436 0.534 -1.216", "H -1.414 -2.229 0.826", "H -0.556 -3.055 1.908", "H 1.957 1.545 -0.428", "H 0.359 0.065 3.186", "H 3.294 0.797 1.090", "H 1.496 3.025 -0.909"], "saddle 1": ["O 2.872 -1.274 -0.811", "Zr 0.799 -0.231 -1.173", "O 1.690 0.867 -2.582", "O 0.257 -1.775 -2.313", "O -0.924 0.707 -0.878", "Zr -2.341 0.842 0.467", "O -1.848 -0.665 1.737", "O 0.346 -1.642 0.627", "O -2.411 2.636 1.324", "F 0.092 2.198 1.953", "O -4.116 0.495 -0.363", "O 1.584 0.976 0.521", "H 2.970 -1.813 -0.008", "H 2.125 1.730 -2.546", "H -0.076 -2.670 -2.163", "H -1.842 -0.576 2.702", "H -0.472 -1.346 1.132", "H -1.496 2.783 1.672", "H 0.931 1.521 1.168", "H 0.203 -2.574 0.402", "H -4.337 -0.132 -1.067", "H 3.662 -0.710 -0.848", "H 2.331 0.655 1.046"], "intermediate 1": ["O 1.446 0.717 2.008", "Zr 2.274 0.365 0.159", "O 0.946 2.199 -0.407", "O 3.760 1.495 -0.610", "O 0.909 -0.593 -0.899", "Zr -1.055 -0.819 -0.770", "O -3.350 -0.866 -0.162", "O -0.912 -0.474 1.555", "O -1.448 1.212 -0.769", "F -1.263 -2.707 -0.099", "O -1.499 -1.244 -2.680", "O 3.465 -1.149 0.725", "H 1.881 0.359 2.796", "H -0.025 1.944 -0.516", "H 3.658 2.140 -1.324", "H -3.819 -1.715 -0.207", "H 0.976 2.994 0.146", "H -2.176 1.645 -0.303", "H -3.942 -0.212 -0.566", "H -0.064 -0.017 1.834", "H -2.038 -1.957 -3.049", "H -0.971 -1.280 2.091", "H 3.246 -2.035 1.044"], "saddle 2": ["O -3.387 1.620 0.948", "Zr -1.636 1.145 0.084", "O -1.193 0.164 2.137", "O -2.076 1.893 -1.717", "O -0.954 -0.648 -0.526", "Zr 0.922 -1.713 -0.224", "O 0.861 -1.434 1.800", "O 0.284 -1.385 -2.362", "O 1.800 0.417 -0.372", "F 0.097 -3.520 -0.217", "O 2.773 -2.234 -0.689", "O 0.035 2.255 0.453", "H -3.876 1.107 1.607", "H -1.151 0.714 2.934", "H -1.595 1.849 -2.555", "H 1.637 -1.179 2.320", "H -0.383 -0.435 2.135", "H 2.703 0.547 -0.043", "H 1.247 1.182 -0.038", "H 0.787 -0.744 -2.886", "H 3.526 -1.887 -1.184", "H -0.581 -0.833 -1.633", "H 0.161 3.118 0.031"], "intermediate 2": ["O -1.295 -3.277 1.473", "Zr -0.250 -1.649 1.123", "O 1.052 -1.931 2.636", "O -1.816 -0.338 1.350", "O 0.872 0.196 0.641", "Zr 0.762 1.783 -0.818", "O 1.105 3.255 0.472", "O 2.622 1.578 -1.490", "O 0.138 0.033 -2.166", "F -0.029 2.847 -2.323", "O -1.436 1.696 -0.189", "O 0.273 -2.160 -0.801", "H -1.863 -4.049 1.558", "H 1.752 -1.307 2.875", "H -2.716 -0.679 1.455", "H 0.580 3.760 1.106", "H 3.060 0.996 -2.125", "H -0.718 0.093 -2.618", "H 1.646 0.320 1.212", "H -2.115 1.751 -0.877", "H -1.681 0.915 0.413", "H -0.105 -2.960 -1.195", "H 0.165 -0.875 -1.713"], "saddle 3": ["O -1.044 -3.199 -1.842", "Zr -0.859 -1.851 -0.361", "O 0.373 -0.671 -1.894", "O -2.079 -0.197 -0.510", "O 0.847 -1.655 0.690", "Zr 1.074 1.628 1.142", "O 1.833 1.099 -0.700", "O -0.757 1.981 -0.150", "O -0.220 0.798 2.414", "F 2.741 0.956 2.012", "O 1.222 3.545 1.607", "O -1.901 -2.788 1.011", "H -0.490 -3.175 -2.636", "H 0.958 0.056 -1.494", "H -2.923 -0.196 -0.034", "H 2.771 0.862 -0.760", "H -0.074 -0.294 -2.667", "H -0.561 -0.105 2.330", "H 1.688 -1.383 0.295", "H -0.601 2.378 -1.021", "H 1.791 4.194 1.166", "H -1.325 1.147 -0.309", "H -2.468 -3.130 1.709"], "the products' complex": ["O -0.905 -3.178 -1.904", "Zr -0.923 -1.939 -0.318", "O 0.564 -0.829 -1.664", "O -1.979 -0.181 -0.470", "O 0.612 -1.934 1.005", "Zr 1.287 1.949 0.987", "O 1.750 1.376 -0.926", "O -0.808 2.034 0.123", "O 0.631 0.554 2.218", "F 3.231 1.880 1.460", "O 0.999 3.805 1.670", "O -2.240 -2.876 0.782", "H -1.566 -3.879 -1.992", "H 1.027 0.028 -1.389", "H -2.886 -0.164 -0.131", "H 2.679 1.367 -1.204", "H 0.338 -0.739 -2.602", "H 0.603 -0.376 1.879", "H 1.531 -2.046 0.718", "H -0.980 2.666 -0.592", "H 1.285 4.624 1.240", "H -1.280 1.166 -0.128", "H -2.970 -3.309 1.236"], "saddle 4": ["O 0.353 -3.046 -1.472", "Zr 1.128 -1.229 -1.130", "O 0.593 0.286 -2.392", "O 2.900 -1.598 -1.882", "O -0.764 -0.730 -0.092", "Zr -1.681 0.949 0.850", "O -2.547 -0.295 2.132", "O -0.448 1.993 -0.751", "O -0.844 2.258 2.106", "F 0.866 0.102 2.681", "O -3.347 1.667 0.035", "O 1.926 -0.748 0.747", "H -0.588 -3.246 -1.365", "H 1.225 0.611 -3.050", "H 3.833 -1.670 -2.108", "H -2.355 -1.063 2.684", "H -0.021 1.424 -1.472", "H -0.095 1.881 2.602", "H 1.353 -0.284 1.810", "H 0.224 2.621 -0.446", "H -3.369 2.453 -0.532", "H -1.227 -1.541 0.174", "H 2.886 -0.797 0.869"]}, "run_times": ["search by a learned potential (OrbMol-v2) plus a model of solvation, 6 runs (8 to 23 atoms): 65 to 2,449 s each on 16 vCPUs (AMD EPYC, Intel Xeon).", "convergence of saddles, with the descents to their ends, by B3LYP-D4 in C-PCM water, in PySCF, 8 runs (23 atoms): 543 to 1,981 s each on 8 vCPUs (AMD EPYC).", "relaxation of the lowest candidates by B3LYP-D4 in C-PCM water, in PySCF, 5 runs (15 to 23 atoms): 233 to 1,386 s each on 8 vCPUs (AMD EPYC, Intel Xeon).", "vibrations by B3LYP-D4 in C-PCM water, in PySCF, 10 runs (15 to 23 atoms): 340 to 1,220 s each on 16 vCPUs (AMD EPYC, Intel Xeon).", "def2-TZVPD single points in PySCF, in four functionals in SMD water, and in ωB97M-V also in C-PCM and a vacuum, 16 runs (2 to 23 atoms): 11 to 1,496 s each on 4 vCPUs (AMD EPYC, Intel Xeon).", "relaxation of the lowest candidates by B3LYP-D4 in C-PCM water, in PySCF, 4 runs (2 to 9 atoms): 12 to 136 s each on 4 vCPUs (AMD EPYC).", "vibrations by B3LYP-D4 in C-PCM water, in PySCF, 4 runs (2 to 9 atoms): 7 to 133 s each on 4 vCPUs (AMD EPYC).", "search by a learned potential (OrbMol-v2) plus a model of solvation, 3 runs (2 to 9 atoms): 11 to 240 s each on 4 vCPUs (AMD EPYC)."]}